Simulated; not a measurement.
{"formula": "Eu3Fe5O12", "space_group": "Ia-3d", "property": "relaxed structure and ground state", "method": {"name": "revPBE+D3", "program": "dft", "in_general": "The crystal is relaxed with density functional theory in a plane-wave PAW code, using revPBE+D3, with spin. That is revPBE, a GGA functional, with the D3(BJ) correction for dispersion forces. DFT starts from a learned potential's guess (PET-MAD or PET-OMat) where that lies near the starting structure, and from the starting structure too where the guess goes far. A few collinear magnetic orders are tried wherever a moment survives, and the relaxation keeps the starting symmetry unless such an order lowers it. All this is at 0 K, for perfectly ordered crystals, without zero-point energy, spin–orbit coupling or a Hubbard U.", "caveats": ["The ground state's runs didn't search the filling of the open d or f shell, so a state of lower energy, perhaps with a gap, may have been missed."]}, "notes": ["Eu's 4f electrons are in the valence. Functionals often place such levels poorly, and we haven't tested revPBE+D3 on them."], "caution": "Some of these results are doubtful; see the notes after them.", "structure": {"cell": {"a": 12.489}, "sites": [["Eu", "24c", 0.125, 0, 0.25], ["Fe", "16a", 0, 0, 0], ["Fe", "24d", 0.375, 0, 0.25], ["O", "96h", 0.0297, 0.0529, 0.6474]], "relaxed_in": "revPBE+D3", "starting_structure": "a measured one from the Crystallography Open Database", "before_relaxation": {"space_group": "Ia-3d", "cell": {"a": 12.497}, "sites": [["Eu", "24c", 0.125, 0, 0.25], ["Fe", "16a", 0, 0, 0], ["Fe", "24d", 0.375, 0, 0.25], ["O", "96h", 0.0278, 0.0555, 0.6485]]}}, "values": {"volume_Å3_per_atom": 12.17, "density_g_per_cm3": 6.32, "formation_energy_eV_per_atom": -1.916, "band_gap_eV": 0.0, "magnetic_order": "ferrimagnetic", "net_spin_moment_μB_per_formula_unit": 13.04, "largest_atomic_spin_moment_μB": 6.13}, "measured": ["Measured at an unlisted temperature: a = 12.497 Å (Izvestiya Akademii Nauk SSSR, Neorganicheskie Materialy 9, 809, 1973; COD 1525933). The relaxed volume is 0.2% smaller. In the measured cell, the relaxed fractional coordinates put every atom within 0.05 Å of its measured place."], "notes_on_the_results": {"notes": ["Relaxed Eu₃Fe₅O₁₂: space group Ia-3d, 80 atoms in the primitive cell, 12.17 Å³ per atom, 6.32 g/cm³", "Neighbours: Eu has 8 O (4 at 2.41 and 4 at 2.50 Å). Fe1 has 6 O at 1.99 Å [FeO₆ octahedron, angles 86 to 94°]. Fe2 has 4 O at 1.87 Å [FeO₄ tetrahedron, angles 101 to 114°]. O has 2 Fe at 1.87 and 1.99 Å (129° apart) and 2 Eu at 2.41 and 2.50 Å. The shortest Eu–Fe distance is 3.12 Å, Fe–Fe 3.49 Å and Eu–Eu 3.82 Å.", "Formation energy: −1.916 eV per atom, from bcc Eu (space group Im-3m, antiferromagnetic in revPBE+D3), ferromagnetic bcc Fe (space group Im-3m) and O₂ molecules.", "A moment of about 6 μB marks Eu as trivalent, or nearly so. The real trivalent ion has no moment in its ground state, since its orbital moment, which is left out here, cancels its spin. Functionals also tend to put its one empty majority-spin 4f level too low, which can make a gap far too narrow.", "Magnetism: undecided, since the lowest states are too close to rank with confidence. One has a net moment of 23.0 μB per formula unit, and the results here are for another, which is ferrimagnetic, with a net moment of 13.04 μB per formula unit (μ₀M = 0.624 T). Fe spins are opposed in all of the Fe1–Fe2 pairs at 3.49 Å and in none of the Fe2–Fe2 pairs at 3.82 Å. The moments within atomic spheres, whose radii are about 0.4 of each atom's shortest bond and so grow with it, are Eu 6.13, Fe1 3.24, Fe2 −3.27, O −0.12 μB.", "This is the lowest state found from 94 collinear starts. On the structure relaxed from parallel spins, rougher runs with fewer k-points give the states these energies in meV per Eu or Fe atom, by the share of pairs that are opposed: this order (all of Fe1–Fe2 at 3.48 Å, none of Eu–Eu at 3.81 Å and none at 5.82 Å), −150; all of Fe1–Fe2 at 3.48 Å, 2/3 of Eu–Eu at 3.81 Å and 1/3 at 5.82 Å, −135; all of Fe1–Fe2 at 3.48 Å, 2/3 of Eu–Eu at 3.81 Å and 2/3 at 5.82 Å, −134; Eu opposed to Fe, −67; parallel, 0. With each relaxed and with the full k-points, this state lies 173 meV per Eu or Fe atom below parallel spins. The list leaves out further states, from −133 up.", "Band gap (revPBE+D3): none, so it is a metal. Its Fermi level lies about 0.3 eV below a gap of about 0.5 eV, with 12 holes between them for every 80 atoms. The density of states at the Fermi level, averaged over about 0.1 eV, is 0.81 per eV per atom. Its spin polarisation is 91%, in favour of the majority spin. It isn't a half-metal: the minority spin has a gap of 0.68 eV, but the Fermi level lies 0.05 eV below it."], "on_the_method": {"caveats": ["A moment of about 6 μB marks Eu as trivalent, or nearly so. The real trivalent ion has no moment in its ground state, since its orbital moment, which is left out here, cancels its spin. Functionals also tend to put its one empty majority-spin 4f level too low, which can make a gap far too narrow."]}}, "run_times": {"this_calculation": ["The learned potential PET-OMat, first guess at the structure, which DFT may not use (80 atoms): 8 s on 4 vCPUs (AMD EPYC).", "revPBE+D3 single point, 104 runs (spin-polarised): from 13 s to 7.0 min (both of those: 80 atoms, 3×3×3 k-mesh, light settings) on 16 vCPUs, summing to 2.8 h.", "revPBE+D3 relaxation, 8 runs (80 atoms, 4×4×4 k-mesh, spin-polarised): from 62 s (6 steps) to 7.8 min (8 steps) on 16 vCPUs, summing to 40 min.", "revPBE+D3 single point, with its SCF unconverged (80 atoms, 3×3×3 k-mesh, spin-polarised, light settings): 17 min on 16 vCPUs (AMD EPYC).", "revPBE+D3 single point (80 atoms, 3×3×3 k-mesh, spin-polarised, light settings): 24 min on 32 vCPUs (AMD EPYC).", "revPBE+D3 single point (80 atoms, 3×3×3 k-mesh, spin-polarised, light settings): 7.3 min on 16 vCPUs (AMD EPYC).", "revPBE+D3 single point with band energies, 3 runs (80 atoms, 5×5×5 k-mesh, spin-polarised): from 57 s (bands at 2 k-points) to 79 s (bands at 19 k-points) on 16 vCPUs (AMD EPYC), summing to 3.4 min.", "s-dftd3, D3 dispersion energies at several volumes (80 atoms): 1 s on 4 vCPUs (Intel Xeon).", "Together these used 76 vCPU-hours."]}}